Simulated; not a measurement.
{"film": "amorphous In–Ga–Zn oxide (In:Ga:Zn = 2:1:2)", "defect": "one added H", "series": "Added H atoms in amorphous In–Ga–Zn oxide (In:Ga:Zn = 2:1:2), from site to site", "method": "Plane-wave PAW DFT in our DFT code, at the one k-point (¼, ¼, ¼) and at the film's own fixed lattice. r²SCAN found the structures, with the middle of a smooth cutoff at 330 eV in the searches and then at 540 eV. HSE06, DD-PBE0 and HISS are single points at those structures, at 510 eV. DD-PBE0 has 1/ε∞ = 0.265 of exact exchange, by the film's calculated ε∞, and HISS is a double range-separated hybrid. An even number of electrons was relaxed without spin, and then tested for a lower magnetic state in r²SCAN, but in the hybrids only at saddles with a narrow gap. \"HSE06, relaxed\" is no single point, but has each structure converged again in HSE06. At each charge DFT relaxed starting structures about the site, and for a full shell that stayed there a learned potential proposed more. The lowest form at the site was taken, which needn't be the lowest in the cell. Where hops were searched, it then settled, step by step, into any lower minimum that it reaches with its electrons kept, either over less than 0.2 eV or, if that minimum is no hop away, by a way no higher than its lowest hop. Values are for the settled form unless they say otherwise. H was searched throughout one sphere, of radius 3.5 Å about an O, so its forms lie at different places. At +1 it's a hydroxyl. At −1 it was searched as H⁻ on metal, and separately as a hydroxyl beside two electrons that metals trap within 4.2 Å of the H, and a level takes the lower of those in each method unless it says otherwise. That second search mostly began by drawing two metals together as the O between them made way. It had no learned potential, hops or settling, so how fast its form arises is unknown, and charge 0 wasn't started from it. A formation energy has the Fermi level at the conduction edge, counts O from ½O₂ and H from ½H₂ at rest, and has Kumagai and Oba's correction for a charge's images. A level (q/q′) is the Fermi level at which those charges tie. Levels are counted from the same method's conduction edge in the perfect cell, with its atoms at rest, so a negative one is in the gap and a positive one in the band. That edge is at Γ, from a 2×2×2 mesh. Electrons that spread over more than a quarter of the atoms are the band's, and give no value. Atoms' shares and charges, lengths and harmonic wavenumbers are r²SCAN's. A free energy adds the ideal gas and three modes for each atom that comes or goes, and no other change in the film's vibrations or edges. To see whether the glass itself had relaxed, each full shell's form was undone, with any missing O put back in the best of up to 25 holes. A form one hop away wasn't, and may include such a gain. It's the end of one of the lowest few hops, and others may end lower. In, Ga and Zn count as bonded to O within 2.65, 2.35 and 2.5 Å, and to H within 2.45, 2.2 and 2.25. A bond to O is broken or made if it passes that by 0.15 Å on both sides. Coordinates are in Å from the O, the vacant site, the H or the middle of two H.", "film's_making": "The film is modelled by 7 cubic, periodic and stoichiometric cells of 161 atoms, with no surface and no hydrogen of their own. A learned potential cooled each from a melt, at 10 K/ps from 1,900 to 700 K, at no pressure. 1 more of this film's cells was dropped for beginning to crystallise. r²SCAN relaxed the cells to zero pressure, though a cube keeps a shear stress of about 1 GPa, and aged them: it put a vacancy (neutral, and +2) or a proton at each O, or a hydride beside each metal atom, relaxed, undid that and relaxed again, and kept any form that was over 0.04 eV lower with no O–O or metal–metal bond. A wider search can still find lower ones. A sputtered or ALD film isn't made so, and its structure may differ.", "known_errors": "At 34 sites r²SCAN's search was repeated with twice the effort and another seed. Of their 60 forms, 49 kept their energy within 0.05 eV. Seven came out lower, by up to 0.4 eV (about 30% of r²SCAN's gap), and four higher, by up to 0.75. Forms in five compositions were relaxed again in cells eight times as large, in r²SCAN at the lower cutoff and with no new search. Some bare vacancies then gave their electrons to the band, and fell by 0.4 to 1.5 eV (30% of r²SCAN's gap or more), so the small cell can hold forms that a film wouldn't. They were all three neutral ones whose filled level lay within 0.3 eV of the conduction edge, three of 13 from there to 0.7, and seven of nine at +1 within 0.6, but none of 13 deeper forms. With electrons kept at the defect, 39 levels moved by 0.05 eV (root mean square; 4% of that gap), and 81 formation energies by 0.06, but 20 others, in which more than five atoms move over 0.5 Å, by 0.18 (15%). At the same structures, 16 r²SCAN levels differed in VASP by 0.04 eV, and 40 formation energies by 0.07 (root mean squares; 3 and 5% of the gap). From each method's conduction edge, 29 levels lay on average 0.57 eV higher in r²SCAN than in the RPA with G₀W₀'s edge, and 0.40 higher in HSE06 (19 and 14% of G₀W₀'s gap). DD-PBE0's and HISS's differed from the RPA's by 2 and 5% of it (root mean squares), though their gaps are 17% wider. Those tests were made before the hydroxyl was searched at −1. With about twice the starts its energy stayed within 0.05 eV at 17 of 24 sites, fell at six, by up to 0.3 eV (about 25% of r²SCAN's gap), and rose at one, by 0.4. A site then also starts from the whole cell's other minima, which lowered about one in eight, by a median of 0.3 eV and up to 1.2. Others may be missed by as much. In cells eight times as large, 20 forms with two electrons trapped beside one H were relaxed again too. Five of the nine whose filled level lay over r²SCAN's conduction edge or within 0.3 eV of it gave them to the band, but none of 11 deeper ones. With their electrons kept, their levels moved by 0.05 eV (root mean square; 3% of r²SCAN's gap). With the hydroxyl, 13 r²SCAN levels differed in VASP by 0.02 eV (2% of the gap), and 11 lay on average 0.57 eV over the RPA's, HSE06's 0.36 over, DD-PBE0's 0.04 under and HISS's 0.06 over (19, 12, 1 and 2% of G₀W₀'s gap). The correction for images puts its whole charge at the H, which by a model of two point charges lowers its level by about 0.02 eV.", "lab_check": "We found no measured thermodynamic level or formation energy of this defect in an amorphous film, so those and their trends with composition are unchecked. r²SCAN and HSE06 make H a shallow donor in crystalline ZnO, In₂O₃ and β-Ga₂O₃, as H or muonium is observed to be, while DD-PBE0 and HISS put its (+1/−1) level 0.3 eV under β-Ga₂O₃'s conduction edge. In dense amorphous InGaZnO₄ each method makes the lowest H⁺ stabler than the lowest H⁻ up to the conduction edge, in all eight cells, and in HSE06 no neutral atom was stable at any of 58 sites, as measured carriers and muons imply. A hydroxyl beside two trapped electrons, which was searched after that check, is stabler than the cell's lowest H⁺ at the edge in one of them in DD-PBE0 and HISS, and in none in r²SCAN or HSE06. With no bar set, H⁻'s filled level there (at the 50 or so sites where it stood out from the valence band) was on average 27% shallower in HSE06 than a measured state that grows with H but may be OH's, and 3 to 6% deeper in HISS and DD-PBE0. Five of hydrogen's harmonic wavenumbers in crystalline ZnO and In₂O₃ were 5.3% from measured ones in r²SCAN (root mean square, with the stretches' anharmonicity taken out), which just misses our bar of 5%. HSE06's gap of amorphous InGaZnO₄ is 21% under measured ones, and DD-PBE0's and HISS's are 8 to 9% over.", "cell": {"atoms": "In28 Ga14 Zn28 O91", "side_Å": 12.72, "film's_density_g/cm³": 6.03}, "site": "cell 4, site 117, an O that was chosen at random, apart from its cell's others", "cell's_gap_eV": {"r²SCAN": 1.25, "HSE06": 2.37, "DD-PBE0": 3.21, "HISS": 3.31, "HSE06, relaxed": 2.43}, "calculated_static_permittivity_in_the_correction": 13.2, "charges": [{"charge": "+1", "starting_structures": "59, of which 9 went to another place or bonding", "hydrogen_is": "a hydroxyl", "hydrogen": [{"nearest_O_Å": 1.005, "next_O_Å": 1.58, "between_those_O_Å": 2.53, "nearest_O's_metals": "In at 2.12 Å (6 O), Zn at 2.15 Å (5 O), In at 2.34 Å (6 O)", "Bader_charge_e": 0.63}], "from_the_chosen_site_Å": 2.94, "film's_change": {"furthest_move": "In by 0.80 Å", "move_over_0.5_Å": "1 In, 1 Zn and 1 O", "bonds_broken": "1 In–O and 1 Zn–O", "bonds_made": "1 In–O"}, "H's_wavenumbers_cm⁻¹": [2886, 1122, 1019], "of_which_the_images'_correction_in_r²SCAN_eV": 0.11, "to_add_for_a_free_energy_eV": {"for its H, against 0.05 bar of H₂": {"100 °C": 0.43}}}, {"charge": "0", "searched_without": "any start from the hydroxyl beside trapped electrons, which with one electron may be a form too, and the lowest", "starting_structures": "2, of which 1 trapped their charge elsewhere in the film and 1 gave electrons to the conduction band", "no_form": "r²SCAN found none here, and the hybrids weren't tried."}, {"charge": "−1", "starting_structures": "45, of which 11 went to another place or bonding and 9 gave electrons to the conduction band", "hydrogen_is": "H on metal", "hydrogen": [{"nearest_O_Å": 2.632, "its_metals": "In at 1.86 Å (5 O), In at 1.96 Å (5 O)", "Bader_charge_e": -0.45}], "from_the_chosen_site_Å": 2.68, "film's_change": {"furthest_move": "O by 0.99 Å", "move_over_0.5_Å": "4 O, 2 Zn and 2 In", "bonds_broken": "3 In–O and 2 Zn–O", "bonds_made": "2 In–O, 1 Ga–O and 2 Zn–O"}, "atoms_within_3.5_Å_xyz": "H 0.00 0.00 0.00; In 0.38 1.73 0.56; In -0.38 -1.34 -1.38; O -1.86 1.81 0.44; O -0.73 -2.58 0.41; O 0.42 -0.18 -2.89; O 1.83 -2.04 -1.12; O 2.32 1.32 1.28; Zn -2.76 0.91 -0.98; O 0.74 2.64 -1.40; O -2.30 -0.55 -2.17; Zn 0.39 -2.51 2.11; O 1.88 -1.37 2.51; O -0.49 2.18 2.60; Zn 0.16 1.76 -3.02", "H's_wavenumbers_cm⁻¹": [1528, 656, 621], "highest_filled_Kohn–Sham_level_with_over_8%_on_H,_where_near_or_over_the_valence_edge_eV": {"HSE06": -1.98, "DD-PBE0": -2.8, "HISS": -2.83, "HSE06, relaxed": -1.99}, "of_which_the_images'_correction_in_r²SCAN_eV": 0.08}, {"charge": "−1", "starting_structures": "97, of which 51 gave electrons to the conduction band, 2 trapped their charge elsewhere in the film and 4 went to another place or bonding", "hydrogen_is": "a hydroxyl", "hydrogen": [{"nearest_O_Å": 0.981, "next_O_Å": 1.81, "between_those_O_Å": 2.77, "nearest_O's_metals": "Zn at 2.01 Å (5 O), In at 2.25 Å (4 O)", "Bader_charge_e": 0.59}], "trapped_electrons": {"of_the_highest_filled_level": "Zn with 3 O has 19% (and gains 0.43 e), In with 4 O has 16% (and gains 0.47 e)", "closest_of_those_metals": "Zn–In at 2.62 Å, against 3.10 in the perfect film"}, "from_the_chosen_site_Å": 3.12, "film's_change": {"furthest_move": "O by 2.07 Å", "move_over_0.5_Å": "2 O", "bonds_broken": "1 In–O and 2 Zn–O", "bonds_made": "1 Ga–O and 1 Zn–O"}, "H's_wavenumbers_cm⁻¹": [3396, 1064, 710], "trapped_electrons'_Kohn–Sham_level_eV": {"r²SCAN": 0.18, "HSE06": -0.24, "DD-PBE0": -0.96, "HISS": -0.6, "HSE06, relaxed": -0.46}, "of_which_the_images'_correction_in_r²SCAN_eV": 0.1, "to_add_for_a_free_energy_eV": {"for its H, against 0.05 bar of H₂": {"100 °C": 0.44}}, "relaxed_at_+1,_in_r²SCAN_at_the_lower_cutoff": {"over_the_form_given_at_+1_eV": 0.19, "film's_furthest_atom_from_its_first_place_Å": 0.77}}], "that_level_with_each_form_at_−1_eV": {"searched as H⁻ on metal": {"r²SCAN": 1.26, "HSE06": 1.11, "DD-PBE0": 0.74, "HISS": 0.74, "HSE06, relaxed": 1.08}}, "stable_charge_at_the_conduction_edge,_before_any_hop": {"r²SCAN": "+1", "HSE06": "+1", "DD-PBE0": "+1", "HISS": "+1", "HSE06, relaxed": "+1"}, "those_methods_agree_on_it": true, "notes": ["At charge +1, the film doesn't go back once the defect is undone, but in r²SCAN stays 0.11 eV over where it began.", "In the first form at −1, the film doesn't go back once the defect is undone, but in r²SCAN stays 0.11 eV over where it began.", "HSE06's relaxation of the perfect film moved an atom by 0.7 Å, so its formation energies may include a change of the film's own.", "In the second form at −1, in r²SCAN and HSE06, the highest filled level lies over the conduction edge or within 0.3 eV of it, so in a larger cell the band may take its electrons.", "In the second form at −1, the film doesn't go back once the defect is undone, but in r²SCAN stays 0.27 eV over where it began.", "The second search at −1 passed over 1 of its lowest minima, as undoing such a one left the glass itself lower."], "note_on_the_runs": "A run of rough relaxations has up to four, with the time of all and the steps of the longest.", "run_times": ["rough r²SCAN relaxations of a search, in our DFT code, 32 runs (161 to 162 atoms): 46 to 435 s each on 8 vCPUs (AMD EPYC, Intel Xeon).", "relaxations with a learned potential, and not DFT, 2 runs (162 atoms): 6 to 9 s each on one shared H100.", "r²SCAN relaxation and single point, in our DFT code, 6 runs (161 to 162 atoms): 227 to 618 s each on 8 vCPUs (AMD EPYC, Intel Xeon).", "single points in HSE06, DD-PBE0, HISS, with the search for lower states, in our DFT code, 3 runs (161 to 162 atoms): 37 to 51 s each on one H200.", "HSE06 relaxation and single point, in our DFT code, 3 runs (161 to 162 atoms): 21 to 30 s each on one H200.", "r²SCAN force constants by finite differences, in our DFT code, 3 runs (162 atoms): 221 to 1,065 s each on 8 vCPUs (AMD EPYC, Intel Xeon).", "the molecule H₂ in each method, in our DFT code (2 atoms): 104 s on one H200.", "rough r²SCAN relaxations of a search, in our DFT code, 28 runs (161 to 162 atoms): 200 to 3,102 s each on 4 vCPUs (AMD EPYC, Intel Xeon).", "single points in HSE06, DD-PBE0, HISS, with the search for lower states, in our DFT code (162 atoms): 667 s on 16 vCPUs (AMD EPYC).", "HSE06 relaxation and single point, in our DFT code (162 atoms): 817 s on 16 vCPUs (Intel Xeon).", "r²SCAN relaxation and single point, in our DFT code (161 atoms): 18 s on one H200.", "single points in r²SCAN, HSE06, DD-PBE0, HISS, with the search for lower states, in our DFT code (161 atoms): 116 s on one H200.", "single points in HSE06, with the search for lower states, in our DFT code (161 atoms): 42 s on one H200."]}